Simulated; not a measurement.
{"material": "Pm-3m TbMg(110) on Pm-3m PrCd(110)", "family": "joints between two conductors", "design": {"substrate": "PrCd", "film": "TbMg", "fit": 1}, "method": "One abrupt interface between two stoichiometric slabs in vacuum, at 0 K, with the film strained to the substrate. Indices are on the axes of each space group's standard setting. Each crystal was relaxed beforehand in r²SCAN+rVV10 in VASP. The learned potential PET-MAD ranked its faces and endings, and with D3 chose the arrangement, and but for magnetic metals and some other magnets set the film's thinning and inner displacements and each slab's far face, which DFT holds as they are. r²SCAN+rVV10 in our DFT code (PAW, 480 eV, dipole correction) relaxed up to 6 Å on each side of the interface, and the same atoms of each slab alone, for up to three pairs of endings. The values are those of the pair with the highest work of separation less the cost of its two cuts, which is the potential's less what the bare slabs gain in DFT.", "check_against_measurements": {"summary": "The works were compared with published values for 30 pairs. The 6 pairs of solid elements, whose values rest on estimated surface energies, were 0.27 J/m² off (root mean square), but the 24 of a metal on a carbide, nitride or boride, mostly measured as liquid drops and then raised by 28% (the median by which the solid metals' calculated surface energies exceed their liquids' measured surface tensions), were 1.3 J/m² too high on average, and their differences hardly beat predicting none (1.15 against 1.26 J/m²). The work functions of 41 faces, nearly all of elements, were 0.31 eV off, and 0.11 eV too low on average. Works between other compounds, and the distance, are unchecked. About a fifth of the library was added after this comparison: most of its magnets, ordered alloys and semimetals, every crystal of over 24 atoms, and those with Pr, Nd or a noble gas.", "properties": {"work of separation": {"bar": "missed, with an error in a change of 1.18 J/m², against a bar of 0.45 and 1.44 for predicting no change", "least_change_taken_as_resolved": "1.45 J/m²"}, "contact potential": {"bar": "missed, with an error in a change of 0.41 eV, against a bar of 0.30 and 0.82 for predicting no change", "least_change_taken_as_resolved": "0.45 eV"}}}, "known_limit": "Where our DFT code holds a lanthanide's 4f shell in the core, it uses pslibrary's PAW files with an added f projector. That projector was set by agreement with VASP, so a repeat in VASP isn't wholly independent.", "warnings": ["The 4f electrons of Pr and Tb are held in the core, as for a trivalent atom, by pslibrary's PAW files with an added f projector that was set by agreement with VASP.", "Nothing tests how far the two crystals would react in time, or whether this interface could be grown. Other faces, endings or oxygen contents can give very different values."], "substrate": {"formula": "PrCd", "space_group": "Pm-3m", "lattice_lengths_A": [3.85, 3.85, 3.85], "face": "(110)", "cells_in_the_ending": 1, "outer_planes_before_relaxing": "PrCd, PrCd at 2.7 Å", "on_the_relaxed_bare_face": "each element's outermost atom lies at a depth of 0.0 Å for Pr and 0.1 Å for Cd", "bare_work_function_eV": 3.43}, "film": {"formula": "TbMg", "space_group": "Pm-3m", "lattice_lengths_A": [3.788, 3.788, 3.788], "face": "(110)", "cells_in_the_ending": 1, "outer_planes_before_relaxing": "TbMg, TbMg at 2.7 Å", "on_the_relaxed_bare_face": "each element's outermost atom lies at a depth of 0.0 Å for Mg and 0.2 Å for Tb", "note": "The lattice lengths are the unstrained crystal's, and the bare levels the strained film's.", "bare_work_function_eV": 3.62}, "fit": "2 cells of TbMg(110) on 2 of PrCd(110), with [1-1-1] along [1-11], in 41.9 Å² and 40 atoms; the film is strained by +1.6% and +1.6% in the plane and −0.6% along its normal", "values": {"work_of_separation_J_per_m2": 2.12, "shortest_distance_across_A": 3.15, "contact_potential_eV": 0.19}, "standard_errors": {}, "definitions": {"work_of_separation_J_per_m2": "The energy to part the interface into two relaxed slabs, with the film still strained.", "shortest_distance_across_A": "The shortest distance between an atom of the substrate and one of the film.", "contact_potential_eV": "The film's work function less the substrate's, on the bare faces that join."}, "search": ["the learned potential PET-MAD, with D3's dispersion, relaxed 32 placings, and has a work of separation of 2.12 J/m² for this one", "PrCd ends, before relaxing and in one cell of its face, in PrCd, PrCd at 2.7 Å", "TbMg ends, before relaxing and in one cell of its face, in TbMg, TbMg at 2.7 Å", "the potential has no spin, and was given La in place of Pr and Y in place of Tb"], "other_endings": [], "bonding": "shortest distance across 3.15 Å (Tb–Cd, the film's atom first); contacts within 1.17 times their covalent radii and 0.7 Å of both atoms' shortest: Tb–Cd 9.5 per nm² at 3.15–3.17 Å, Mg–Pr 9.5 per nm² at 3.40 Å, Tb–Pr 2.4 per nm² at 3.86 Å", "structure": {"cell_A": [[3.85, 5.444, 0.0], [-3.85, 5.444, 0.0], [0.0, 0.0, 38.4]], "symbols": "Pr Cd Pr Cd Pr Cd Pr Cd Pr Cd Pr Cd Pr Cd Pr Cd Pr Cd Pr Cd Tb Mg Tb Mg Tb Mg Tb Mg Tb Mg Tb Mg Tb Mg Tb Mg Tb Mg Tb Mg", "substrate_atoms": 20, "positions_from_the_learned_potential_A": [[0.0, 10.89, 6.9], [-1.92, 8.17, 7.16], [-0.0, 2.72, 9.85], [-1.92, 5.45, 9.57], [0.0, 0.0, 12.55], [1.92, 2.72, 12.55], [-0.01, 2.95, 15.41], [-1.93, 5.7, 15.19], [0.01, 0.26, 17.97], [1.89, 3.01, 18.33], [0.0, 5.44, 6.9], [-1.92, 2.72, 7.16], [-0.0, 8.16, 9.85], [1.93, 5.45, 9.57], [0.0, 5.44, 12.55], [-1.92, 2.72, 12.55], [-0.01, 8.39, 15.42], [1.92, 5.69, 15.2], [-0.01, 5.74, 17.97], [-1.91, 2.99, 18.33], [-0.0, 8.46, 31.33], [1.92, 5.74, 31.5], [-0.0, 0.3, 28.84], [1.93, 3.03, 28.76], [0.0, 8.47, 26.14], [1.93, 5.75, 26.14], [-0.01, 0.3, 23.48], [1.93, 3.01, 23.49], [-0.01, 8.45, 20.82], [1.92, 5.73, 20.79], [-0.0, 3.02, 31.33], [-1.93, 5.74, 31.5], [-0.0, 5.75, 28.84], [-1.92, 3.03, 28.76], [0.0, 3.03, 26.14], [-1.92, 5.75, 26.14], [0.0, 5.74, 23.47], [-1.93, 3.03, 23.49], [-0.01, 3.01, 20.84], [-1.93, 5.73, 20.8]], "relaxed_positions_A": [[0.0, 10.89, 6.9], [-1.92, 8.17, 7.16], [-0.0, 2.72, 9.85], [-1.92, 5.45, 9.57], [0.0, 0.0, 12.55], [1.92, 2.72, 12.55], [-0.0, 2.93, 15.35], [-1.93, 5.68, 15.2], [0.0, 0.22, 17.93], [1.91, 2.94, 18.21], [0.0, 5.44, 6.9], [-1.92, 2.72, 7.16], [-0.0, 8.16, 9.85], [1.93, 5.45, 9.57], [0.0, 5.44, 12.55], [-1.92, 2.72, 12.55], [-0.0, 8.38, 15.35], [1.92, 5.68, 15.2], [-0.0, 5.68, 17.93], [-1.91, 2.93, 18.21], [-0.0, 8.44, 31.24], [1.92, 5.72, 31.4], [-0.01, 0.29, 28.75], [1.92, 3.01, 28.67], [-0.0, 8.45, 26.05], [1.92, 5.73, 26.05], [-0.0, 0.28, 23.37], [1.92, 3.0, 23.38], [-0.0, 8.43, 20.71], [1.92, 5.71, 20.73], [-0.0, 3.0, 31.24], [-1.93, 5.72, 31.4], [-0.01, 5.73, 28.75], [-1.93, 3.01, 28.67], [-0.0, 3.01, 26.05], [-1.93, 5.73, 26.05], [-0.0, 5.72, 23.37], [-1.93, 3.0, 23.38], [-0.0, 2.98, 20.72], [-1.93, 5.71, 20.74]], "largest_force_eV_per_A": 0.03}, "run_times": ["structure search with the learned potential PET-MAD and D3 (40 atoms): 102 s on 16 vCPUs (AMD EPYC).", "r²SCAN+rVV10 relaxation of a slab in our DFT code, 3 runs (20 to 40 atoms): 49 to 176 s each on 16 vCPUs (Intel Xeon).", "r²SCAN+rVV10 single point of a slab in our DFT code, 3 runs (20 to 40 atoms): 36 to 186 s each on 16 vCPUs (Intel Xeon)."]}